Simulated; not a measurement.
{"series": "H at one Ga vacancy (at Ga19, a vacancy of Ga) in a stack of amorphous SiO₂ on amorphous InGaZnO₄ (model 2), by the number of passivating atoms", "what_changes": "the number of passivating atoms", "about": "These values are gathered from the members' own records, and the series may have further members that aren't given here. A pair of members is compared in the methods that have both. The methods disagree on it if two put it in opposite orders, each by more than any stated margin, and it's otherwise too close to tell if one is within that margin. Signs are counted likewise. A percentage is null where the mean size is within the margin. Agreement between methods doesn't show that they're right.", "quantities": [{"quantity": "the binding energy against the free atoms or radicals, in eV, with the Fermi level at mid-gap in amorphous InGaZnO₄", "methods_and_checks": ["Plane-wave PAW DFT, with waves that fade out about a cutoff of 510 eV and end at 561, the one k-point (¼, ¼, ¼) and 0.01 eV of Gaussian smearing. The meta-GGA r²SCAN and the screened hybrid HSE06 each relaxed all the atoms, at a fixed lattice. The learned potential PET-MAD proposed the forms. Each defect is in its lowest held charge, and a group such as OH is whole unless a note says otherwise. A layer's band edges are calculated apart, in the same functional on a k-mesh, and lined up by the potential at its inner atoms. They are the bulk material's, and lack a thin layer's confinement, though a monolayer's are those of the lone sheet. A crystal's have r²SCAN's shift from spin–orbit coupling, which nothing else has, and a glass's lie in the tails of its bands. Against 10 measured activation energies of H₂'s reaction with dangling bonds and of the H's loss, with zero-point terms, HSE06 was 0.35 eV off on average (16% of their size). That missed our marks, but beat predicting no change between like cases. The others' mean misses were: HISS 0.36 eV (17%), r²SCAN 0.39 eV (18%). At the Si and Ge of a channel, its barriers counted from H₂ in the gas were on average 0.33 eV too low (21%), and its energies to free an H atom 0.48 eV too high (18%). Some of the measured barriers count from H₂ dissolved in the oxide, which could move that first error by 0.1 eV (6%) either way. Those are all in Si, SiGe, SiC or SiO₂, and no other material's, passivant's or step's energy was checked. r²SCAN's anharmonic X–H stretches were on average 2.6% from 12 measured ones, some of them on free surfaces. That failed our check, as it did no better between like cases than predicting no change. Against 10 measured levels of dangling bonds at Si and SiC under SiO₂, HSE06 was 0.58 eV off on average (28% of the gap). That failed our check, as it did no better between like cases than predicting no change. On Si its +1/0 levels were on average 0.31 eV too low (28%), and its 0/−1 levels 0.13 eV too high (12%). Against 46 measured levels of main-group defects in bulk crystals, placed in the middle of such stacks' channels, HSE06 gave a value for 43, and was 0.13 eV off on average (7% of the gap). That missed our marks, but beat predicting no change between like cases. Against 24 measured levels of transition metals placed likewise, HSE06 was 0.18 eV off on average (13% of the gap). That passed our check. Against 9 measured levels in insulators, which are less surely assigned, HSE06 gave a value for 7, and was 0.54 eV off on average (8% of the insulator's calculated gap), mostly too low. That missed our marks, but beat predicting no change between like cases. Against 36 measured valence offsets at insulators, HSE06 was 0.73 eV off on average (36% of their size), mostly too low. That missed our marks, but beat predicting no change between like cases. HSE06's isotropic hyperfine couplings were a median of 22% from 9 measured ones. That missed our marks, but beat predicting no change between like cases. For amorphous SiO₂ on amorphous InGaZnO₄ (model 2), the HSE06 barrier for holes from amorphous InGaZnO₄ into amorphous SiO₂, as a mean over its interfaces, is 0.48 eV (30%) under one laboratory's measurement."], "members": [{"member": "H", "note": "At mid-gap HSE06 has the charge +1 when bare, and +2 with the passivant. In HSE06's charge +4 the passivant has left the defect's own atoms, and bonds to O126. In HSE06's charge +3 the passivant has left the defect's own atoms, and bonds to O126. In HSE06's charge +2 the passivant has left the defect's own atoms, and bonds to O126. In HSE06's charge +1 the passivant has left the defect's own atoms, and bonds to O126. This site's other passivants may count from the higher form, so their energies needn't compare with these. Bare: In HSE06's charge +2 and +1 a neighbouring O has moved into the vacant site and left its own, which makes another defect. So a level between such a charge and another joins two different defects. Bare: In HSE06 these atoms have left their sites in the clean stack, by up to 2.0 Å: in charge +1 and 0, O107, O120 and O134; in charge −1, O107; in charge −2 and −3, Zn44, O105 and O107. The energies and levels of such a charge include that rearrangement. Bare: In charge +1 and −2 the atoms ended in different forms in HSE06 and r²SCAN, so part of their difference is one of structure. Bare: In HSE06's charge +1, 0, −2 and −3 the stack has rebonded well beyond the defect, and an atom over 5 Å away has moved by over 1 Å. Its energy and levels include that rearrangement. With the passivant: In HSE06's charge +4, +3 and +2 a neighbouring O has moved into the vacant site and left its own, which makes another defect. So a level between such a charge and another joins two different defects. With the passivant: In HSE06 these atoms have left their sites in the clean stack, by up to 1.9 Å: in charge +4, +3, +2 and +1, O120 and O134; in charge 0, O107; in charge −1, Zn44, O105, O107, O120 and O134; in charge −2, Zn44, O105 and O107. The energies and levels of such a charge include that rearrangement. With the passivant: In charge −1 the atoms ended in different forms in HSE06 and r²SCAN, so part of their difference is one of structure. With the passivant: In HSE06's charge +4, +3, +2, +1 and −1 the stack has rebonded well beyond the defect, and an atom over 5 Å away has moved by over 1 Å. Its energy and levels include that rearrangement. With the passivant: In HSE06's charge +4 the stack's own anions have bonded to each other (O113–O120), which takes two holes. A level that makes such a bond may be the stack's own, and the search reaches it beside only some defects. ", "HSE06": 3.59, "HISS": 3.73, "r²SCAN": 4.33}, {"member": "2 H", "note": "At mid-gap HSE06 has the charge +1 when bare, and −1 with the passivant. In HSE06's charge +4 the passivant has left the defect's own atoms, and bonds to O86, O126 and O131. In HSE06's charge +3 the passivant has left the defect's own atoms, and bonds to O126 and O131. In HSE06's charge +2 the passivant has left the defect's own atoms, and bonds to O86 and O126. This site's other passivants may count from the higher form, so their energies needn't compare with these. Bare: In HSE06's charge +2 a neighbouring O has moved into the vacant site and left its own, which makes another defect. So a level between such a charge and another joins two different defects. Bare: In HSE06 these atoms have left their sites in the clean stack, by up to 1.8 Å: in charge +1, O107 and O134; in charge −1, O107; in charge −2 and −3, Zn44, O105 and O107. The energies and levels of such a charge include that rearrangement. Bare: In charge −2 the atoms ended in different forms in HSE06 and r²SCAN, so part of their difference is one of structure. Bare: In HSE06's charge +1, −2 and −3 the stack has rebonded well beyond the defect, and an atom over 5 Å away has moved by over 1 Å. Its energy and levels include that rearrangement. Bare: In HSE06 the far atoms' potential fits the model of charge +1 poorly, so its correction is less sure. With the passivant: In HSE06 these atoms have left their sites in the clean stack, by up to 1.8 Å: in charge +4 and +3, O120 and O134; in charge +2, O107, O120 and O134; in charge +1, O107; in charge −1, Zn44, O105 and O107. The energies and levels of such a charge include that rearrangement. With the passivant: In charge +2 and 0 the atoms ended in different forms in HSE06 and r²SCAN, so part of their difference is one of structure. With the passivant: In HSE06's charge +4, +3, +2, +1 and −1 the stack has rebonded well beyond the defect, and an atom over 5 Å away has moved by over 1 Å. Its energy and levels include that rearrangement. With the passivant: In HSE06 the far atoms' potential fits the model of charge +4, +3 and +2 poorly, so its correction is less sure.", "HSE06": 8.36, "HISS": 8.62, "r²SCAN": 9.1}, {"member": "3 H", "note": "At mid-gap HSE06 has the charge +1 when bare, and 0 with the passivant. In HSE06's charge +4 the passivant has left the defect's own atoms, and bonds to O86, O89 and O126. In HSE06's charge +3 the passivant has left the defect's own atoms, and bonds to O86, O89 and O126. Bare: In HSE06's charge +2 and +1 a neighbouring O has moved into the vacant site and left its own, which makes another defect. So a level between such a charge and another joins two different defects. Bare: In HSE06 these atoms have left their sites in the clean stack, by up to 1.8 Å: in charge −1, O107; in charge −2, O105 and O107; in charge −3, Zn44, O105 and O107. The energies and levels of such a charge include that rearrangement. Bare: In HSE06's charge −3 the stack has rebonded well beyond the defect, and an atom over 5 Å away has moved by over 1 Å. Its energy and levels include that rearrangement. With the passivant: In HSE06 these atoms have left their sites in the clean stack, by up to 2.2 Å: in charge +4, O86, O107, O120, O127, O131 and O134; in charge +3, O86, O120, O127, O131 and O134; in charge 0, Zn44, Zn55, O105, O107 and O215. The energies and levels of such a charge include that rearrangement. With the passivant: In HSE06's charge +4 and +3 the stack has rebonded well beyond the defect, and an atom over 5 Å away has moved by over 1 Å. Its energy and levels include that rearrangement. With the passivant: In HSE06 the far atoms' potential fits the model of charge +4 and +3 poorly, so its correction is less sure.", "HSE06": 12.61, "HISS": 12.96, "r²SCAN": 12.99}], "agreement": {"margin": 0.05, "all methods": {"on_each_member's_sign": {"agree": 3, "disagree": 0}, "on_each_pair's_order": {"agree": 3, "disagree": 0}}, "HISS against HSE06": {"on_each_member's_sign": {"agree": 3, "disagree": 0}, "on_each_pair's_order": {"agree": 3, "disagree": 0}, "mean_difference": 0.25, "mean_absolute_difference_as_percent_of_the_mean_size": 3.1, "mean_absolute_difference_in_changes_between_members_as_percent_of_their_mean_size": 2.3}, "r²SCAN against HSE06": {"on_each_member's_sign": {"agree": 3, "disagree": 0}, "on_each_pair's_order": {"agree": 3, "disagree": 0}, "mean_difference": 0.62, "mean_absolute_difference_as_percent_of_the_mean_size": 7.6, "mean_absolute_difference_in_changes_between_members_as_percent_of_their_mean_size": 4.0}}}, {"quantity": "the energy that passivation takes up, in eV, with atoms exchanged with their elements and the Fermi level at mid-gap in amorphous InGaZnO₄", "methods_and_checks": ["Plane-wave PAW DFT, with waves that fade out about a cutoff of 510 eV and end at 561, the one k-point (¼, ¼, ¼) and 0.01 eV of Gaussian smearing. The meta-GGA r²SCAN and the screened hybrid HSE06 each relaxed all the atoms, at a fixed lattice. The learned potential PET-MAD proposed the forms. Each defect is in its lowest held charge, and a group such as OH is whole unless a note says otherwise. A layer's band edges are calculated apart, in the same functional on a k-mesh, and lined up by the potential at its inner atoms. They are the bulk material's, and lack a thin layer's confinement, though a monolayer's are those of the lone sheet. A crystal's have r²SCAN's shift from spin–orbit coupling, which nothing else has, and a glass's lie in the tails of its bands. Against 10 measured activation energies of H₂'s reaction with dangling bonds and of the H's loss, with zero-point terms, HSE06 was 0.35 eV off on average (16% of their size). That missed our marks, but beat predicting no change between like cases. The others' mean misses were: HISS 0.36 eV (17%), r²SCAN 0.39 eV (18%). At the Si and Ge of a channel, its barriers counted from H₂ in the gas were on average 0.33 eV too low (21%), and its energies to free an H atom 0.48 eV too high (18%). Some of the measured barriers count from H₂ dissolved in the oxide, which could move that first error by 0.1 eV (6%) either way. Those are all in Si, SiGe, SiC or SiO₂, and no other material's, passivant's or step's energy was checked. r²SCAN's anharmonic X–H stretches were on average 2.6% from 12 measured ones, some of them on free surfaces. That failed our check, as it did no better between like cases than predicting no change. Against 10 measured levels of dangling bonds at Si and SiC under SiO₂, HSE06 was 0.58 eV off on average (28% of the gap). That failed our check, as it did no better between like cases than predicting no change. On Si its +1/0 levels were on average 0.31 eV too low (28%), and its 0/−1 levels 0.13 eV too high (12%). Against 46 measured levels of main-group defects in bulk crystals, placed in the middle of such stacks' channels, HSE06 gave a value for 43, and was 0.13 eV off on average (7% of the gap). That missed our marks, but beat predicting no change between like cases. Against 24 measured levels of transition metals placed likewise, HSE06 was 0.18 eV off on average (13% of the gap). That passed our check. Against 9 measured levels in insulators, which are less surely assigned, HSE06 gave a value for 7, and was 0.54 eV off on average (8% of the insulator's calculated gap), mostly too low. That missed our marks, but beat predicting no change between like cases. Against 36 measured valence offsets at insulators, HSE06 was 0.73 eV off on average (36% of their size), mostly too low. That missed our marks, but beat predicting no change between like cases. HSE06's isotropic hyperfine couplings were a median of 22% from 9 measured ones. That missed our marks, but beat predicting no change between like cases. For amorphous SiO₂ on amorphous InGaZnO₄ (model 2), the HSE06 barrier for holes from amorphous InGaZnO₄ into amorphous SiO₂, as a mean over its interfaces, is 0.48 eV (30%) under one laboratory's measurement."], "members": [{"member": "H", "note": "At mid-gap HSE06 has the charge +1 when bare, and +2 with the passivant. In HSE06's charge +4 the passivant has left the defect's own atoms, and bonds to O126. In HSE06's charge +3 the passivant has left the defect's own atoms, and bonds to O126. In HSE06's charge +2 the passivant has left the defect's own atoms, and bonds to O126. In HSE06's charge +1 the passivant has left the defect's own atoms, and bonds to O126. This site's other passivants may count from the higher form, so their energies needn't compare with these. Bare: In HSE06's charge +2 and +1 a neighbouring O has moved into the vacant site and left its own, which makes another defect. So a level between such a charge and another joins two different defects. Bare: In HSE06 these atoms have left their sites in the clean stack, by up to 2.0 Å: in charge +1 and 0, O107, O120 and O134; in charge −1, O107; in charge −2 and −3, Zn44, O105 and O107. The energies and levels of such a charge include that rearrangement. Bare: In charge +1 and −2 the atoms ended in different forms in HSE06 and r²SCAN, so part of their difference is one of structure. Bare: In HSE06's charge +1, 0, −2 and −3 the stack has rebonded well beyond the defect, and an atom over 5 Å away has moved by over 1 Å. Its energy and levels include that rearrangement. With the passivant: In HSE06's charge +4, +3 and +2 a neighbouring O has moved into the vacant site and left its own, which makes another defect. So a level between such a charge and another joins two different defects. With the passivant: In HSE06 these atoms have left their sites in the clean stack, by up to 1.9 Å: in charge +4, +3, +2 and +1, O120 and O134; in charge 0, O107; in charge −1, Zn44, O105, O107, O120 and O134; in charge −2, Zn44, O105 and O107. The energies and levels of such a charge include that rearrangement. With the passivant: In charge −1 the atoms ended in different forms in HSE06 and r²SCAN, so part of their difference is one of structure. With the passivant: In HSE06's charge +4, +3, +2, +1 and −1 the stack has rebonded well beyond the defect, and an atom over 5 Å away has moved by over 1 Å. Its energy and levels include that rearrangement. With the passivant: In HSE06's charge +4 the stack's own anions have bonded to each other (O113–O120), which takes two holes. A level that makes such a bond may be the stack's own, and the search reaches it beside only some defects. ", "HSE06": -1.32, "HISS": -1.47, "r²SCAN": -2.0}, {"member": "2 H", "note": "At mid-gap HSE06 has the charge +1 when bare, and −1 with the passivant. In HSE06's charge +4 the passivant has left the defect's own atoms, and bonds to O86, O126 and O131. In HSE06's charge +3 the passivant has left the defect's own atoms, and bonds to O126 and O131. In HSE06's charge +2 the passivant has left the defect's own atoms, and bonds to O86 and O126. This site's other passivants may count from the higher form, so their energies needn't compare with these. Bare: In HSE06's charge +2 a neighbouring O has moved into the vacant site and left its own, which makes another defect. So a level between such a charge and another joins two different defects. Bare: In HSE06 these atoms have left their sites in the clean stack, by up to 1.8 Å: in charge +1, O107 and O134; in charge −1, O107; in charge −2 and −3, Zn44, O105 and O107. The energies and levels of such a charge include that rearrangement. Bare: In charge −2 the atoms ended in different forms in HSE06 and r²SCAN, so part of their difference is one of structure. Bare: In HSE06's charge +1, −2 and −3 the stack has rebonded well beyond the defect, and an atom over 5 Å away has moved by over 1 Å. Its energy and levels include that rearrangement. Bare: In HSE06 the far atoms' potential fits the model of charge +1 poorly, so its correction is less sure. With the passivant: In HSE06 these atoms have left their sites in the clean stack, by up to 1.8 Å: in charge +4 and +3, O120 and O134; in charge +2, O107, O120 and O134; in charge +1, O107; in charge −1, Zn44, O105 and O107. The energies and levels of such a charge include that rearrangement. With the passivant: In charge +2 and 0 the atoms ended in different forms in HSE06 and r²SCAN, so part of their difference is one of structure. With the passivant: In HSE06's charge +4, +3, +2, +1 and −1 the stack has rebonded well beyond the defect, and an atom over 5 Å away has moved by over 1 Å. Its energy and levels include that rearrangement. With the passivant: In HSE06 the far atoms' potential fits the model of charge +4, +3 and +2 poorly, so its correction is less sure.", "HSE06": -3.83, "HISS": -4.09, "r²SCAN": -4.44}, {"member": "3 H", "note": "At mid-gap HSE06 has the charge +1 when bare, and 0 with the passivant. In HSE06's charge +4 the passivant has left the defect's own atoms, and bonds to O86, O89 and O126. In HSE06's charge +3 the passivant has left the defect's own atoms, and bonds to O86, O89 and O126. Bare: In HSE06's charge +2 and +1 a neighbouring O has moved into the vacant site and left its own, which makes another defect. So a level between such a charge and another joins two different defects. Bare: In HSE06 these atoms have left their sites in the clean stack, by up to 1.8 Å: in charge −1, O107; in charge −2, O105 and O107; in charge −3, Zn44, O105 and O107. The energies and levels of such a charge include that rearrangement. Bare: In HSE06's charge −3 the stack has rebonded well beyond the defect, and an atom over 5 Å away has moved by over 1 Å. Its energy and levels include that rearrangement. With the passivant: In HSE06 these atoms have left their sites in the clean stack, by up to 2.2 Å: in charge +4, O86, O107, O120, O127, O131 and O134; in charge +3, O86, O120, O127, O131 and O134; in charge 0, Zn44, Zn55, O105, O107 and O215. The energies and levels of such a charge include that rearrangement. With the passivant: In HSE06's charge +4 and +3 the stack has rebonded well beyond the defect, and an atom over 5 Å away has moved by over 1 Å. Its energy and levels include that rearrangement. With the passivant: In HSE06 the far atoms' potential fits the model of charge +4 and +3 poorly, so its correction is less sure.", "HSE06": -5.81, "HISS": -6.17, "r²SCAN": -5.99}], "agreement": {"margin": 0.05, "all methods": {"on_each_member's_sign": {"agree": 3, "disagree": 0}, "on_each_pair's_order": {"agree": 3, "disagree": 0}}, "HISS against HSE06": {"on_each_member's_sign": {"agree": 3, "disagree": 0}, "on_each_pair's_order": {"agree": 3, "disagree": 0}, "mean_difference": -0.257, "mean_absolute_difference_as_percent_of_the_mean_size": 7.0, "mean_absolute_difference_in_changes_between_members_as_percent_of_their_mean_size": 4.7}, "r²SCAN against HSE06": {"on_each_member's_sign": {"agree": 3, "disagree": 0}, "on_each_pair's_order": {"agree": 3, "disagree": 0}, "mean_difference": -0.49, "mean_absolute_difference_as_percent_of_the_mean_size": 13.4, "mean_absolute_difference_in_changes_between_members_as_percent_of_their_mean_size": 11.1}}}, {"quantity": "the level +4/+3 with the passivant, in eV over the valence edge of amorphous InGaZnO₄", "methods_and_checks": ["Plane-wave PAW DFT, with waves that fade out about a cutoff of 510 eV and end at 561, the one k-point (¼, ¼, ¼) and 0.01 eV of Gaussian smearing. The meta-GGA r²SCAN and the screened hybrid HSE06 each relaxed all the atoms, at a fixed lattice. The learned potential PET-MAD proposed the forms. Each defect is in its lowest held charge, and a group such as OH is whole unless a note says otherwise. A layer's band edges are calculated apart, in the same functional on a k-mesh, and lined up by the potential at its inner atoms. They are the bulk material's, and lack a thin layer's confinement, though a monolayer's are those of the lone sheet. A crystal's have r²SCAN's shift from spin–orbit coupling, which nothing else has, and a glass's lie in the tails of its bands. Against 10 measured activation energies of H₂'s reaction with dangling bonds and of the H's loss, with zero-point terms, HSE06 was 0.35 eV off on average (16% of their size). That missed our marks, but beat predicting no change between like cases. The others' mean misses were: HISS 0.36 eV (17%), r²SCAN 0.39 eV (18%). At the Si and Ge of a channel, its barriers counted from H₂ in the gas were on average 0.33 eV too low (21%), and its energies to free an H atom 0.48 eV too high (18%). Some of the measured barriers count from H₂ dissolved in the oxide, which could move that first error by 0.1 eV (6%) either way. Those are all in Si, SiGe, SiC or SiO₂, and no other material's, passivant's or step's energy was checked. r²SCAN's anharmonic X–H stretches were on average 2.6% from 12 measured ones, some of them on free surfaces. That failed our check, as it did no better between like cases than predicting no change. Against 10 measured levels of dangling bonds at Si and SiC under SiO₂, HSE06 was 0.58 eV off on average (28% of the gap). That failed our check, as it did no better between like cases than predicting no change. On Si its +1/0 levels were on average 0.31 eV too low (28%), and its 0/−1 levels 0.13 eV too high (12%). Against 46 measured levels of main-group defects in bulk crystals, placed in the middle of such stacks' channels, HSE06 gave a value for 43, and was 0.13 eV off on average (7% of the gap). That missed our marks, but beat predicting no change between like cases. Against 24 measured levels of transition metals placed likewise, HSE06 was 0.18 eV off on average (13% of the gap). That passed our check. Against 9 measured levels in insulators, which are less surely assigned, HSE06 gave a value for 7, and was 0.54 eV off on average (8% of the insulator's calculated gap), mostly too low. That missed our marks, but beat predicting no change between like cases. Against 36 measured valence offsets at insulators, HSE06 was 0.73 eV off on average (36% of their size), mostly too low. That missed our marks, but beat predicting no change between like cases. HSE06's isotropic hyperfine couplings were a median of 22% from 9 measured ones. That missed our marks, but beat predicting no change between like cases. For amorphous SiO₂ on amorphous InGaZnO₄ (model 2), the HSE06 barrier for holes from amorphous InGaZnO₄ into amorphous SiO₂, as a mean over its interfaces, is 0.48 eV (30%) under one laboratory's measurement."], "members": [{"member": "H", "note": "In HSE06 these two charges are never the lowest together. In HSE06's charge +4 the passivant has left the defect's own atoms, and bonds to O126. In HSE06's charge +3 the passivant has left the defect's own atoms, and bonds to O126. In HSE06's charge +2 the passivant has left the defect's own atoms, and bonds to O126. In HSE06's charge +1 the passivant has left the defect's own atoms, and bonds to O126. This site's other passivants may count from the higher form, so their energies needn't compare with these. Bare: In HSE06's charge +2 and +1 a neighbouring O has moved into the vacant site and left its own, which makes another defect. So a level between such a charge and another joins two different defects. Bare: In HSE06 these atoms have left their sites in the clean stack, by up to 2.0 Å: in charge +1 and 0, O107, O120 and O134; in charge −1, O107; in charge −2 and −3, Zn44, O105 and O107. The energies and levels of such a charge include that rearrangement. Bare: In charge +1 and −2 the atoms ended in different forms in HSE06 and r²SCAN, so part of their difference is one of structure. Bare: In HSE06's charge +1, 0, −2 and −3 the stack has rebonded well beyond the defect, and an atom over 5 Å away has moved by over 1 Å. Its energy and levels include that rearrangement. With the passivant: In HSE06's charge +4, +3 and +2 a neighbouring O has moved into the vacant site and left its own, which makes another defect. So a level between such a charge and another joins two different defects. With the passivant: In HSE06 these atoms have left their sites in the clean stack, by up to 1.9 Å: in charge +4, +3, +2 and +1, O120 and O134; in charge 0, O107; in charge −1, Zn44, O105, O107, O120 and O134; in charge −2, Zn44, O105 and O107. The energies and levels of such a charge include that rearrangement. With the passivant: In charge −1 the atoms ended in different forms in HSE06 and r²SCAN, so part of their difference is one of structure. With the passivant: In HSE06's charge +4, +3, +2, +1 and −1 the stack has rebonded well beyond the defect, and an atom over 5 Å away has moved by over 1 Å. Its energy and levels include that rearrangement. With the passivant: In HSE06's charge +4 the stack's own anions have bonded to each other (O113–O120), which takes two holes. A level that makes such a bond may be the stack's own, and the search reaches it beside only some defects. ", "TASK": -0.4}, {"member": "2 H", "note": "In HSE06's charge +4 the passivant has left the defect's own atoms, and bonds to O86, O126 and O131. In HSE06's charge +3 the passivant has left the defect's own atoms, and bonds to O126 and O131. In HSE06's charge +2 the passivant has left the defect's own atoms, and bonds to O86 and O126. This site's other passivants may count from the higher form, so their energies needn't compare with these. Bare: In HSE06's charge +2 a neighbouring O has moved into the vacant site and left its own, which makes another defect. So a level between such a charge and another joins two different defects. Bare: In HSE06 these atoms have left their sites in the clean stack, by up to 1.8 Å: in charge +1, O107 and O134; in charge −1, O107; in charge −2 and −3, Zn44, O105 and O107. The energies and levels of such a charge include that rearrangement. Bare: In charge −2 the atoms ended in different forms in HSE06 and r²SCAN, so part of their difference is one of structure. Bare: In HSE06's charge +1, −2 and −3 the stack has rebonded well beyond the defect, and an atom over 5 Å away has moved by over 1 Å. Its energy and levels include that rearrangement. Bare: In HSE06 the far atoms' potential fits the model of charge +1 poorly, so its correction is less sure. With the passivant: In HSE06 these atoms have left their sites in the clean stack, by up to 1.8 Å: in charge +4 and +3, O120 and O134; in charge +2, O107, O120 and O134; in charge +1, O107; in charge −1, Zn44, O105 and O107. The energies and levels of such a charge include that rearrangement. With the passivant: In charge +2 and 0 the atoms ended in different forms in HSE06 and r²SCAN, so part of their difference is one of structure. With the passivant: In HSE06's charge +4, +3, +2, +1 and −1 the stack has rebonded well beyond the defect, and an atom over 5 Å away has moved by over 1 Å. Its energy and levels include that rearrangement. With the passivant: In HSE06 the far atoms' potential fits the model of charge +4, +3 and +2 poorly, so its correction is less sure.", "HISS": 0.18}, {"member": "3 H", "note": "In HSE06 these two charges are never the lowest together. In HSE06's charge +4 the passivant has left the defect's own atoms, and bonds to O86, O89 and O126. In HSE06's charge +3 the passivant has left the defect's own atoms, and bonds to O86, O89 and O126. Bare: In HSE06's charge +2 and +1 a neighbouring O has moved into the vacant site and left its own, which makes another defect. So a level between such a charge and another joins two different defects. Bare: In HSE06 these atoms have left their sites in the clean stack, by up to 1.8 Å: in charge −1, O107; in charge −2, O105 and O107; in charge −3, Zn44, O105 and O107. The energies and levels of such a charge include that rearrangement. Bare: In HSE06's charge −3 the stack has rebonded well beyond the defect, and an atom over 5 Å away has moved by over 1 Å. Its energy and levels include that rearrangement. With the passivant: In HSE06 these atoms have left their sites in the clean stack, by up to 2.2 Å: in charge +4, O86, O107, O120, O127, O131 and O134; in charge +3, O86, O120, O127, O131 and O134; in charge 0, Zn44, Zn55, O105, O107 and O215. The energies and levels of such a charge include that rearrangement. With the passivant: In HSE06's charge +4 and +3 the stack has rebonded well beyond the defect, and an atom over 5 Å away has moved by over 1 Å. Its energy and levels include that rearrangement. With the passivant: In HSE06 the far atoms' potential fits the model of charge +4 and +3 poorly, so its correction is less sure.", "HSE06": 0.96, "HISS": 1.51, "r²SCAN": -0.03}]}, {"quantity": "the level +4/+2 with the passivant, in eV over the valence edge of amorphous InGaZnO₄", "methods_and_checks": ["Plane-wave PAW DFT, with waves that fade out about a cutoff of 510 eV and end at 561, the one k-point (¼, ¼, ¼) and 0.01 eV of Gaussian smearing. The meta-GGA r²SCAN and the screened hybrid HSE06 each relaxed all the atoms, at a fixed lattice. The learned potential PET-MAD proposed the forms. Each defect is in its lowest held charge, and a group such as OH is whole unless a note says otherwise. A layer's band edges are calculated apart, in the same functional on a k-mesh, and lined up by the potential at its inner atoms. They are the bulk material's, and lack a thin layer's confinement, though a monolayer's are those of the lone sheet. A crystal's have r²SCAN's shift from spin–orbit coupling, which nothing else has, and a glass's lie in the tails of its bands. Against 10 measured activation energies of H₂'s reaction with dangling bonds and of the H's loss, with zero-point terms, HSE06 was 0.35 eV off on average (16% of their size). That missed our marks, but beat predicting no change between like cases. The others' mean misses were: HISS 0.36 eV (17%), r²SCAN 0.39 eV (18%). At the Si and Ge of a channel, its barriers counted from H₂ in the gas were on average 0.33 eV too low (21%), and its energies to free an H atom 0.48 eV too high (18%). Some of the measured barriers count from H₂ dissolved in the oxide, which could move that first error by 0.1 eV (6%) either way. Those are all in Si, SiGe, SiC or SiO₂, and no other material's, passivant's or step's energy was checked. r²SCAN's anharmonic X–H stretches were on average 2.6% from 12 measured ones, some of them on free surfaces. That failed our check, as it did no better between like cases than predicting no change. Against 10 measured levels of dangling bonds at Si and SiC under SiO₂, HSE06 was 0.58 eV off on average (28% of the gap). That failed our check, as it did no better between like cases than predicting no change. On Si its +1/0 levels were on average 0.31 eV too low (28%), and its 0/−1 levels 0.13 eV too high (12%). Against 46 measured levels of main-group defects in bulk crystals, placed in the middle of such stacks' channels, HSE06 gave a value for 43, and was 0.13 eV off on average (7% of the gap). That missed our marks, but beat predicting no change between like cases. Against 24 measured levels of transition metals placed likewise, HSE06 was 0.18 eV off on average (13% of the gap). That passed our check. Against 9 measured levels in insulators, which are less surely assigned, HSE06 gave a value for 7, and was 0.54 eV off on average (8% of the insulator's calculated gap), mostly too low. That missed our marks, but beat predicting no change between like cases. Against 36 measured valence offsets at insulators, HSE06 was 0.73 eV off on average (36% of their size), mostly too low. That missed our marks, but beat predicting no change between like cases. HSE06's isotropic hyperfine couplings were a median of 22% from 9 measured ones. That missed our marks, but beat predicting no change between like cases. For amorphous SiO₂ on amorphous InGaZnO₄ (model 2), the HSE06 barrier for holes from amorphous InGaZnO₄ into amorphous SiO₂, as a mean over its interfaces, is 0.48 eV (30%) under one laboratory's measurement."], "members": [{"member": "H", "note": "In HSE06's charge +4 the passivant has left the defect's own atoms, and bonds to O126. In HSE06's charge +3 the passivant has left the defect's own atoms, and bonds to O126. In HSE06's charge +2 the passivant has left the defect's own atoms, and bonds to O126. In HSE06's charge +1 the passivant has left the defect's own atoms, and bonds to O126. This site's other passivants may count from the higher form, so their energies needn't compare with these. Bare: In HSE06's charge +2 and +1 a neighbouring O has moved into the vacant site and left its own, which makes another defect. So a level between such a charge and another joins two different defects. Bare: In HSE06 these atoms have left their sites in the clean stack, by up to 2.0 Å: in charge +1 and 0, O107, O120 and O134; in charge −1, O107; in charge −2 and −3, Zn44, O105 and O107. The energies and levels of such a charge include that rearrangement. Bare: In charge +1 and −2 the atoms ended in different forms in HSE06 and r²SCAN, so part of their difference is one of structure. Bare: In HSE06's charge +1, 0, −2 and −3 the stack has rebonded well beyond the defect, and an atom over 5 Å away has moved by over 1 Å. Its energy and levels include that rearrangement. With the passivant: In HSE06's charge +4, +3 and +2 a neighbouring O has moved into the vacant site and left its own, which makes another defect. So a level between such a charge and another joins two different defects. With the passivant: In HSE06 these atoms have left their sites in the clean stack, by up to 1.9 Å: in charge +4, +3, +2 and +1, O120 and O134; in charge 0, O107; in charge −1, Zn44, O105, O107, O120 and O134; in charge −2, Zn44, O105 and O107. The energies and levels of such a charge include that rearrangement. With the passivant: In charge −1 the atoms ended in different forms in HSE06 and r²SCAN, so part of their difference is one of structure. With the passivant: In HSE06's charge +4, +3, +2, +1 and −1 the stack has rebonded well beyond the defect, and an atom over 5 Å away has moved by over 1 Å. Its energy and levels include that rearrangement. With the passivant: In HSE06's charge +4 the stack's own anions have bonded to each other (O113–O120), which takes two holes. A level that makes such a bond may be the stack's own, and the search reaches it beside only some defects. ", "HSE06": 0.34, "HISS": 0.84}, {"member": "3 H", "note": "In HSE06's charge +4 the passivant has left the defect's own atoms, and bonds to O86, O89 and O126. In HSE06's charge +3 the passivant has left the defect's own atoms, and bonds to O86, O89 and O126. Bare: In HSE06's charge +2 and +1 a neighbouring O has moved into the vacant site and left its own, which makes another defect. So a level between such a charge and another joins two different defects. Bare: In HSE06 these atoms have left their sites in the clean stack, by up to 1.8 Å: in charge −1, O107; in charge −2, O105 and O107; in charge −3, Zn44, O105 and O107. The energies and levels of such a charge include that rearrangement. Bare: In HSE06's charge −3 the stack has rebonded well beyond the defect, and an atom over 5 Å away has moved by over 1 Å. Its energy and levels include that rearrangement. With the passivant: In HSE06 these atoms have left their sites in the clean stack, by up to 2.2 Å: in charge +4, O86, O107, O120, O127, O131 and O134; in charge +3, O86, O120, O127, O131 and O134; in charge 0, Zn44, Zn55, O105, O107 and O215. The energies and levels of such a charge include that rearrangement. With the passivant: In HSE06's charge +4 and +3 the stack has rebonded well beyond the defect, and an atom over 5 Å away has moved by over 1 Å. Its energy and levels include that rearrangement. With the passivant: In HSE06 the far atoms' potential fits the model of charge +4 and +3 poorly, so its correction is less sure.", "HSE06": 0.69, "HISS": 1.06, "TASK": -0.09, "r²SCAN": -0.17}]}, {"quantity": "the level +3/+2 with the passivant, in eV over the valence edge of amorphous InGaZnO₄", "methods_and_checks": ["Plane-wave PAW DFT, with waves that fade out about a cutoff of 510 eV and end at 561, the one k-point (¼, ¼, ¼) and 0.01 eV of Gaussian smearing. The meta-GGA r²SCAN and the screened hybrid HSE06 each relaxed all the atoms, at a fixed lattice. The learned potential PET-MAD proposed the forms. Each defect is in its lowest held charge, and a group such as OH is whole unless a note says otherwise. A layer's band edges are calculated apart, in the same functional on a k-mesh, and lined up by the potential at its inner atoms. They are the bulk material's, and lack a thin layer's confinement, though a monolayer's are those of the lone sheet. A crystal's have r²SCAN's shift from spin–orbit coupling, which nothing else has, and a glass's lie in the tails of its bands. Against 10 measured activation energies of H₂'s reaction with dangling bonds and of the H's loss, with zero-point terms, HSE06 was 0.35 eV off on average (16% of their size). That missed our marks, but beat predicting no change between like cases. The others' mean misses were: HISS 0.36 eV (17%), r²SCAN 0.39 eV (18%). At the Si and Ge of a channel, its barriers counted from H₂ in the gas were on average 0.33 eV too low (21%), and its energies to free an H atom 0.48 eV too high (18%). Some of the measured barriers count from H₂ dissolved in the oxide, which could move that first error by 0.1 eV (6%) either way. Those are all in Si, SiGe, SiC or SiO₂, and no other material's, passivant's or step's energy was checked. r²SCAN's anharmonic X–H stretches were on average 2.6% from 12 measured ones, some of them on free surfaces. That failed our check, as it did no better between like cases than predicting no change. Against 10 measured levels of dangling bonds at Si and SiC under SiO₂, HSE06 was 0.58 eV off on average (28% of the gap). That failed our check, as it did no better between like cases than predicting no change. On Si its +1/0 levels were on average 0.31 eV too low (28%), and its 0/−1 levels 0.13 eV too high (12%). Against 46 measured levels of main-group defects in bulk crystals, placed in the middle of such stacks' channels, HSE06 gave a value for 43, and was 0.13 eV off on average (7% of the gap). That missed our marks, but beat predicting no change between like cases. Against 24 measured levels of transition metals placed likewise, HSE06 was 0.18 eV off on average (13% of the gap). That passed our check. Against 9 measured levels in insulators, which are less surely assigned, HSE06 gave a value for 7, and was 0.54 eV off on average (8% of the insulator's calculated gap), mostly too low. That missed our marks, but beat predicting no change between like cases. Against 36 measured valence offsets at insulators, HSE06 was 0.73 eV off on average (36% of their size), mostly too low. That missed our marks, but beat predicting no change between like cases. HSE06's isotropic hyperfine couplings were a median of 22% from 9 measured ones. That missed our marks, but beat predicting no change between like cases. For amorphous SiO₂ on amorphous InGaZnO₄ (model 2), the HSE06 barrier for holes from amorphous InGaZnO₄ into amorphous SiO₂, as a mean over its interfaces, is 0.48 eV (30%) under one laboratory's measurement."], "members": [{"member": "H", "note": "In HSE06 these two charges are never the lowest together. In HSE06's charge +4 the passivant has left the defect's own atoms, and bonds to O126. In HSE06's charge +3 the passivant has left the defect's own atoms, and bonds to O126. In HSE06's charge +2 the passivant has left the defect's own atoms, and bonds to O126. In HSE06's charge +1 the passivant has left the defect's own atoms, and bonds to O126. This site's other passivants may count from the higher form, so their energies needn't compare with these. Bare: In HSE06's charge +2 and +1 a neighbouring O has moved into the vacant site and left its own, which makes another defect. So a level between such a charge and another joins two different defects. Bare: In HSE06 these atoms have left their sites in the clean stack, by up to 2.0 Å: in charge +1 and 0, O107, O120 and O134; in charge −1, O107; in charge −2 and −3, Zn44, O105 and O107. The energies and levels of such a charge include that rearrangement. Bare: In charge +1 and −2 the atoms ended in different forms in HSE06 and r²SCAN, so part of their difference is one of structure. Bare: In HSE06's charge +1, 0, −2 and −3 the stack has rebonded well beyond the defect, and an atom over 5 Å away has moved by over 1 Å. Its energy and levels include that rearrangement. With the passivant: In HSE06's charge +4, +3 and +2 a neighbouring O has moved into the vacant site and left its own, which makes another defect. So a level between such a charge and another joins two different defects. With the passivant: In HSE06 these atoms have left their sites in the clean stack, by up to 1.9 Å: in charge +4, +3, +2 and +1, O120 and O134; in charge 0, O107; in charge −1, Zn44, O105, O107, O120 and O134; in charge −2, Zn44, O105 and O107. The energies and levels of such a charge include that rearrangement. With the passivant: In charge −1 the atoms ended in different forms in HSE06 and r²SCAN, so part of their difference is one of structure. With the passivant: In HSE06's charge +4, +3, +2, +1 and −1 the stack has rebonded well beyond the defect, and an atom over 5 Å away has moved by over 1 Å. Its energy and levels include that rearrangement. With the passivant: In HSE06's charge +4 the stack's own anions have bonded to each other (O113–O120), which takes two holes. A level that makes such a bond may be the stack's own, and the search reaches it beside only some defects. ", "HSE06": -0.04}, {"member": "2 H", "note": "In HSE06 these two charges are never the lowest together. In HSE06's charge +4 the passivant has left the defect's own atoms, and bonds to O86, O126 and O131. In HSE06's charge +3 the passivant has left the defect's own atoms, and bonds to O126 and O131. In HSE06's charge +2 the passivant has left the defect's own atoms, and bonds to O86 and O126. This site's other passivants may count from the higher form, so their energies needn't compare with these. Bare: In HSE06's charge +2 a neighbouring O has moved into the vacant site and left its own, which makes another defect. So a level between such a charge and another joins two different defects. Bare: In HSE06 these atoms have left their sites in the clean stack, by up to 1.8 Å: in charge +1, O107 and O134; in charge −1, O107; in charge −2 and −3, Zn44, O105 and O107. The energies and levels of such a charge include that rearrangement. Bare: In charge −2 the atoms ended in different forms in HSE06 and r²SCAN, so part of their difference is one of structure. Bare: In HSE06's charge +1, −2 and −3 the stack has rebonded well beyond the defect, and an atom over 5 Å away has moved by over 1 Å. Its energy and levels include that rearrangement. Bare: In HSE06 the far atoms' potential fits the model of charge +1 poorly, so its correction is less sure. With the passivant: In HSE06 these atoms have left their sites in the clean stack, by up to 1.8 Å: in charge +4 and +3, O120 and O134; in charge +2, O107, O120 and O134; in charge +1, O107; in charge −1, Zn44, O105 and O107. The energies and levels of such a charge include that rearrangement. With the passivant: In charge +2 and 0 the atoms ended in different forms in HSE06 and r²SCAN, so part of their difference is one of structure. With the passivant: In HSE06's charge +4, +3, +2, +1 and −1 the stack has rebonded well beyond the defect, and an atom over 5 Å away has moved by over 1 Å. Its energy and levels include that rearrangement. With the passivant: In HSE06 the far atoms' potential fits the model of charge +4, +3 and +2 poorly, so its correction is less sure.", "HSE06": 1.53, "HISS": 1.99, "TASK": 1.16, "r²SCAN": 0.74}, {"member": "3 H", "note": "In HSE06 these two charges are never the lowest together. In HSE06's charge +4 the passivant has left the defect's own atoms, and bonds to O86, O89 and O126. In HSE06's charge +3 the passivant has left the defect's own atoms, and bonds to O86, O89 and O126. Bare: In HSE06's charge +2 and +1 a neighbouring O has moved into the vacant site and left its own, which makes another defect. So a level between such a charge and another joins two different defects. Bare: In HSE06 these atoms have left their sites in the clean stack, by up to 1.8 Å: in charge −1, O107; in charge −2, O105 and O107; in charge −3, Zn44, O105 and O107. The energies and levels of such a charge include that rearrangement. Bare: In HSE06's charge −3 the stack has rebonded well beyond the defect, and an atom over 5 Å away has moved by over 1 Å. Its energy and levels include that rearrangement. With the passivant: In HSE06 these atoms have left their sites in the clean stack, by up to 2.2 Å: in charge +4, O86, O107, O120, O127, O131 and O134; in charge +3, O86, O120, O127, O131 and O134; in charge 0, Zn44, Zn55, O105, O107 and O215. The energies and levels of such a charge include that rearrangement. With the passivant: In HSE06's charge +4 and +3 the stack has rebonded well beyond the defect, and an atom over 5 Å away has moved by over 1 Å. Its energy and levels include that rearrangement. With the passivant: In HSE06 the far atoms' potential fits the model of charge +4 and +3 poorly, so its correction is less sure.", "HSE06": 0.42, "HISS": 0.61, "r²SCAN": -0.3}]}, {"quantity": "the level +2/+1 with the passivant, in eV over the valence edge of amorphous InGaZnO₄", "methods_and_checks": ["Plane-wave PAW DFT, with waves that fade out about a cutoff of 510 eV and end at 561, the one k-point (¼, ¼, ¼) and 0.01 eV of Gaussian smearing. The meta-GGA r²SCAN and the screened hybrid HSE06 each relaxed all the atoms, at a fixed lattice. The learned potential PET-MAD proposed the forms. Each defect is in its lowest held charge, and a group such as OH is whole unless a note says otherwise. A layer's band edges are calculated apart, in the same functional on a k-mesh, and lined up by the potential at its inner atoms. They are the bulk material's, and lack a thin layer's confinement, though a monolayer's are those of the lone sheet. A crystal's have r²SCAN's shift from spin–orbit coupling, which nothing else has, and a glass's lie in the tails of its bands. Against 10 measured activation energies of H₂'s reaction with dangling bonds and of the H's loss, with zero-point terms, HSE06 was 0.35 eV off on average (16% of their size). That missed our marks, but beat predicting no change between like cases. The others' mean misses were: HISS 0.36 eV (17%), r²SCAN 0.39 eV (18%). At the Si and Ge of a channel, its barriers counted from H₂ in the gas were on average 0.33 eV too low (21%), and its energies to free an H atom 0.48 eV too high (18%). Some of the measured barriers count from H₂ dissolved in the oxide, which could move that first error by 0.1 eV (6%) either way. Those are all in Si, SiGe, SiC or SiO₂, and no other material's, passivant's or step's energy was checked. r²SCAN's anharmonic X–H stretches were on average 2.6% from 12 measured ones, some of them on free surfaces. That failed our check, as it did no better between like cases than predicting no change. Against 10 measured levels of dangling bonds at Si and SiC under SiO₂, HSE06 was 0.58 eV off on average (28% of the gap). That failed our check, as it did no better between like cases than predicting no change. On Si its +1/0 levels were on average 0.31 eV too low (28%), and its 0/−1 levels 0.13 eV too high (12%). Against 46 measured levels of main-group defects in bulk crystals, placed in the middle of such stacks' channels, HSE06 gave a value for 43, and was 0.13 eV off on average (7% of the gap). That missed our marks, but beat predicting no change between like cases. Against 24 measured levels of transition metals placed likewise, HSE06 was 0.18 eV off on average (13% of the gap). That passed our check. Against 9 measured levels in insulators, which are less surely assigned, HSE06 gave a value for 7, and was 0.54 eV off on average (8% of the insulator's calculated gap), mostly too low. That missed our marks, but beat predicting no change between like cases. Against 36 measured valence offsets at insulators, HSE06 was 0.73 eV off on average (36% of their size), mostly too low. That missed our marks, but beat predicting no change between like cases. HSE06's isotropic hyperfine couplings were a median of 22% from 9 measured ones. That missed our marks, but beat predicting no change between like cases. For amorphous SiO₂ on amorphous InGaZnO₄ (model 2), the HSE06 barrier for holes from amorphous InGaZnO₄ into amorphous SiO₂, as a mean over its interfaces, is 0.48 eV (30%) under one laboratory's measurement."], "members": [{"member": "H", "note": "In HSE06 these two charges are never the lowest together. In HSE06's charge +4 the passivant has left the defect's own atoms, and bonds to O126. In HSE06's charge +3 the passivant has left the defect's own atoms, and bonds to O126. In HSE06's charge +2 the passivant has left the defect's own atoms, and bonds to O126. In HSE06's charge +1 the passivant has left the defect's own atoms, and bonds to O126. This site's other passivants may count from the higher form, so their energies needn't compare with these. Bare: In HSE06's charge +2 and +1 a neighbouring O has moved into the vacant site and left its own, which makes another defect. So a level between such a charge and another joins two different defects. Bare: In HSE06 these atoms have left their sites in the clean stack, by up to 2.0 Å: in charge +1 and 0, O107, O120 and O134; in charge −1, O107; in charge −2 and −3, Zn44, O105 and O107. The energies and levels of such a charge include that rearrangement. Bare: In charge +1 and −2 the atoms ended in different forms in HSE06 and r²SCAN, so part of their difference is one of structure. Bare: In HSE06's charge +1, 0, −2 and −3 the stack has rebonded well beyond the defect, and an atom over 5 Å away has moved by over 1 Å. Its energy and levels include that rearrangement. With the passivant: In HSE06's charge +4, +3 and +2 a neighbouring O has moved into the vacant site and left its own, which makes another defect. So a level between such a charge and another joins two different defects. With the passivant: In HSE06 these atoms have left their sites in the clean stack, by up to 1.9 Å: in charge +4, +3, +2 and +1, O120 and O134; in charge 0, O107; in charge −1, Zn44, O105, O107, O120 and O134; in charge −2, Zn44, O105 and O107. The energies and levels of such a charge include that rearrangement. With the passivant: In charge −1 the atoms ended in different forms in HSE06 and r²SCAN, so part of their difference is one of structure. With the passivant: In HSE06's charge +4, +3, +2, +1 and −1 the stack has rebonded well beyond the defect, and an atom over 5 Å away has moved by over 1 Å. Its energy and levels include that rearrangement. With the passivant: In HSE06's charge +4 the stack's own anions have bonded to each other (O113–O120), which takes two holes. A level that makes such a bond may be the stack's own, and the search reaches it beside only some defects. ", "HSE06": 1.42, "HISS": 1.9, "TASK": 0.79, "r²SCAN": 0.52}, {"member": "2 H", "note": "In HSE06 these two charges are never the lowest together. In HSE06's charge +4 the passivant has left the defect's own atoms, and bonds to O86, O126 and O131. In HSE06's charge +3 the passivant has left the defect's own atoms, and bonds to O126 and O131. In HSE06's charge +2 the passivant has left the defect's own atoms, and bonds to O86 and O126. This site's other passivants may count from the higher form, so their energies needn't compare with these. Bare: In HSE06's charge +2 a neighbouring O has moved into the vacant site and left its own, which makes another defect. So a level between such a charge and another joins two different defects. Bare: In HSE06 these atoms have left their sites in the clean stack, by up to 1.8 Å: in charge +1, O107 and O134; in charge −1, O107; in charge −2 and −3, Zn44, O105 and O107. The energies and levels of such a charge include that rearrangement. Bare: In charge −2 the atoms ended in different forms in HSE06 and r²SCAN, so part of their difference is one of structure. Bare: In HSE06's charge +1, −2 and −3 the stack has rebonded well beyond the defect, and an atom over 5 Å away has moved by over 1 Å. Its energy and levels include that rearrangement. Bare: In HSE06 the far atoms' potential fits the model of charge +1 poorly, so its correction is less sure. With the passivant: In HSE06 these atoms have left their sites in the clean stack, by up to 1.8 Å: in charge +4 and +3, O120 and O134; in charge +2, O107, O120 and O134; in charge +1, O107; in charge −1, Zn44, O105 and O107. The energies and levels of such a charge include that rearrangement. With the passivant: In charge +2 and 0 the atoms ended in different forms in HSE06 and r²SCAN, so part of their difference is one of structure. With the passivant: In HSE06's charge +4, +3, +2, +1 and −1 the stack has rebonded well beyond the defect, and an atom over 5 Å away has moved by over 1 Å. Its energy and levels include that rearrangement. With the passivant: In HSE06 the far atoms' potential fits the model of charge +4, +3 and +2 poorly, so its correction is less sure.", "HSE06": 0.52, "HISS": 0.86, "TASK": -0.62, "r²SCAN": -0.59}, {"member": "3 H", "note": "In HSE06 these two charges are never the lowest together. In HSE06's charge +4 the passivant has left the defect's own atoms, and bonds to O86, O89 and O126. In HSE06's charge +3 the passivant has left the defect's own atoms, and bonds to O86, O89 and O126. Bare: In HSE06's charge +2 and +1 a neighbouring O has moved into the vacant site and left its own, which makes another defect. So a level between such a charge and another joins two different defects. Bare: In HSE06 these atoms have left their sites in the clean stack, by up to 1.8 Å: in charge −1, O107; in charge −2, O105 and O107; in charge −3, Zn44, O105 and O107. The energies and levels of such a charge include that rearrangement. Bare: In HSE06's charge −3 the stack has rebonded well beyond the defect, and an atom over 5 Å away has moved by over 1 Å. Its energy and levels include that rearrangement. With the passivant: In HSE06 these atoms have left their sites in the clean stack, by up to 2.2 Å: in charge +4, O86, O107, O120, O127, O131 and O134; in charge +3, O86, O120, O127, O131 and O134; in charge 0, Zn44, Zn55, O105, O107 and O215. The energies and levels of such a charge include that rearrangement. With the passivant: In HSE06's charge +4 and +3 the stack has rebonded well beyond the defect, and an atom over 5 Å away has moved by over 1 Å. Its energy and levels include that rearrangement. With the passivant: In HSE06 the far atoms' potential fits the model of charge +4 and +3 poorly, so its correction is less sure.", "HSE06": 1.64, "HISS": 2.19, "TASK": 0.4, "r²SCAN": 0.42}], "agreement": {"margin": 0.05, "HISS against HSE06": {"on_each_member's_sign": {"agree": 3, "disagree": 0}, "on_each_pair's_order": {"agree": 3, "disagree": 0}, "mean_difference": 0.457, "mean_absolute_difference_as_percent_of_the_mean_size": 38.3, "mean_absolute_difference_in_changes_between_members_as_percent_of_their_mean_size": 18.8}, "TASK against HSE06": {"on_each_member's_sign": {"agree": 2, "disagree": 1}, "on_each_pair's_order": {"agree": 2, "disagree": 1}, "mean_difference": -1.0, "mean_absolute_difference_as_percent_of_the_mean_size": 84.1, "mean_absolute_difference_in_changes_between_members_as_percent_of_their_mean_size": 54.5}, "r²SCAN against HSE06": {"on_each_member's_sign": {"agree": 2, "disagree": 1}, "on_each_pair's_order": {"agree": 2, "disagree": 1}, "mean_difference": -1.08, "mean_absolute_difference_as_percent_of_the_mean_size": 90.2, "mean_absolute_difference_in_changes_between_members_as_percent_of_their_mean_size": 28.6}}}, {"quantity": "the level +2/0 with the passivant, in eV over the valence edge of amorphous InGaZnO₄", "methods_and_checks": ["Plane-wave PAW DFT, with waves that fade out about a cutoff of 510 eV and end at 561, the one k-point (¼, ¼, ¼) and 0.01 eV of Gaussian smearing. The meta-GGA r²SCAN and the screened hybrid HSE06 each relaxed all the atoms, at a fixed lattice. The learned potential PET-MAD proposed the forms. Each defect is in its lowest held charge, and a group such as OH is whole unless a note says otherwise. A layer's band edges are calculated apart, in the same functional on a k-mesh, and lined up by the potential at its inner atoms. They are the bulk material's, and lack a thin layer's confinement, though a monolayer's are those of the lone sheet. A crystal's have r²SCAN's shift from spin–orbit coupling, which nothing else has, and a glass's lie in the tails of its bands. Against 10 measured activation energies of H₂'s reaction with dangling bonds and of the H's loss, with zero-point terms, HSE06 was 0.35 eV off on average (16% of their size). That missed our marks, but beat predicting no change between like cases. The others' mean misses were: HISS 0.36 eV (17%), r²SCAN 0.39 eV (18%). At the Si and Ge of a channel, its barriers counted from H₂ in the gas were on average 0.33 eV too low (21%), and its energies to free an H atom 0.48 eV too high (18%). Some of the measured barriers count from H₂ dissolved in the oxide, which could move that first error by 0.1 eV (6%) either way. Those are all in Si, SiGe, SiC or SiO₂, and no other material's, passivant's or step's energy was checked. r²SCAN's anharmonic X–H stretches were on average 2.6% from 12 measured ones, some of them on free surfaces. That failed our check, as it did no better between like cases than predicting no change. Against 10 measured levels of dangling bonds at Si and SiC under SiO₂, HSE06 was 0.58 eV off on average (28% of the gap). That failed our check, as it did no better between like cases than predicting no change. On Si its +1/0 levels were on average 0.31 eV too low (28%), and its 0/−1 levels 0.13 eV too high (12%). Against 46 measured levels of main-group defects in bulk crystals, placed in the middle of such stacks' channels, HSE06 gave a value for 43, and was 0.13 eV off on average (7% of the gap). That missed our marks, but beat predicting no change between like cases. Against 24 measured levels of transition metals placed likewise, HSE06 was 0.18 eV off on average (13% of the gap). That passed our check. Against 9 measured levels in insulators, which are less surely assigned, HSE06 gave a value for 7, and was 0.54 eV off on average (8% of the insulator's calculated gap), mostly too low. That missed our marks, but beat predicting no change between like cases. Against 36 measured valence offsets at insulators, HSE06 was 0.73 eV off on average (36% of their size), mostly too low. That missed our marks, but beat predicting no change between like cases. HSE06's isotropic hyperfine couplings were a median of 22% from 9 measured ones. That missed our marks, but beat predicting no change between like cases. For amorphous SiO₂ on amorphous InGaZnO₄ (model 2), the HSE06 barrier for holes from amorphous InGaZnO₄ into amorphous SiO₂, as a mean over its interfaces, is 0.48 eV (30%) under one laboratory's measurement."], "members": [{"member": "H", "note": "In HSE06's charge +4 the passivant has left the defect's own atoms, and bonds to O126. In HSE06's charge +3 the passivant has left the defect's own atoms, and bonds to O126. In HSE06's charge +2 the passivant has left the defect's own atoms, and bonds to O126. In HSE06's charge +1 the passivant has left the defect's own atoms, and bonds to O126. This site's other passivants may count from the higher form, so their energies needn't compare with these. Bare: In HSE06's charge +2 and +1 a neighbouring O has moved into the vacant site and left its own, which makes another defect. So a level between such a charge and another joins two different defects. Bare: In HSE06 these atoms have left their sites in the clean stack, by up to 2.0 Å: in charge +1 and 0, O107, O120 and O134; in charge −1, O107; in charge −2 and −3, Zn44, O105 and O107. The energies and levels of such a charge include that rearrangement. Bare: In charge +1 and −2 the atoms ended in different forms in HSE06 and r²SCAN, so part of their difference is one of structure. Bare: In HSE06's charge +1, 0, −2 and −3 the stack has rebonded well beyond the defect, and an atom over 5 Å away has moved by over 1 Å. Its energy and levels include that rearrangement. With the passivant: In HSE06's charge +4, +3 and +2 a neighbouring O has moved into the vacant site and left its own, which makes another defect. So a level between such a charge and another joins two different defects. With the passivant: In HSE06 these atoms have left their sites in the clean stack, by up to 1.9 Å: in charge +4, +3, +2 and +1, O120 and O134; in charge 0, O107; in charge −1, Zn44, O105, O107, O120 and O134; in charge −2, Zn44, O105 and O107. The energies and levels of such a charge include that rearrangement. With the passivant: In charge −1 the atoms ended in different forms in HSE06 and r²SCAN, so part of their difference is one of structure. With the passivant: In HSE06's charge +4, +3, +2, +1 and −1 the stack has rebonded well beyond the defect, and an atom over 5 Å away has moved by over 1 Å. Its energy and levels include that rearrangement. With the passivant: In HSE06's charge +4 the stack's own anions have bonded to each other (O113–O120), which takes two holes. A level that makes such a bond may be the stack's own, and the search reaches it beside only some defects. ", "HSE06": 1.34, "HISS": 1.75, "TASK": 0.78, "r²SCAN": 0.41}, {"member": "3 H", "note": "In HSE06's charge +4 the passivant has left the defect's own atoms, and bonds to O86, O89 and O126. In HSE06's charge +3 the passivant has left the defect's own atoms, and bonds to O86, O89 and O126. Bare: In HSE06's charge +2 and +1 a neighbouring O has moved into the vacant site and left its own, which makes another defect. So a level between such a charge and another joins two different defects. Bare: In HSE06 these atoms have left their sites in the clean stack, by up to 1.8 Å: in charge −1, O107; in charge −2, O105 and O107; in charge −3, Zn44, O105 and O107. The energies and levels of such a charge include that rearrangement. Bare: In HSE06's charge −3 the stack has rebonded well beyond the defect, and an atom over 5 Å away has moved by over 1 Å. Its energy and levels include that rearrangement. With the passivant: In HSE06 these atoms have left their sites in the clean stack, by up to 2.2 Å: in charge +4, O86, O107, O120, O127, O131 and O134; in charge +3, O86, O120, O127, O131 and O134; in charge 0, Zn44, Zn55, O105, O107 and O215. The energies and levels of such a charge include that rearrangement. With the passivant: In HSE06's charge +4 and +3 the stack has rebonded well beyond the defect, and an atom over 5 Å away has moved by over 1 Å. Its energy and levels include that rearrangement. With the passivant: In HSE06 the far atoms' potential fits the model of charge +4 and +3 poorly, so its correction is less sure.", "HSE06": 1.07, "HISS": 1.56, "TASK": 0.0, "r²SCAN": 0.07}], "agreement": {"margin": 0.05, "HISS against HSE06": {"on_each_member's_sign": {"agree": 2, "disagree": 0}, "on_each_pair's_order": {"agree": 1, "disagree": 0}, "mean_difference": 0.45, "mean_absolute_difference_as_percent_of_the_mean_size": 37.3, "mean_absolute_difference_in_changes_between_members_as_percent_of_their_mean_size": 29.6}, "TASK against HSE06": {"on_each_member's_sign": {"agree": 1, "disagree": 0, "too_close_to_tell": 1}, "on_each_pair's_order": {"agree": 1, "disagree": 0}, "mean_difference": -0.815, "mean_absolute_difference_as_percent_of_the_mean_size": 67.6, "mean_absolute_difference_in_changes_between_members_as_percent_of_their_mean_size": 188.9}, "r²SCAN against HSE06": {"on_each_member's_sign": {"agree": 2, "disagree": 0}, "on_each_pair's_order": {"agree": 1, "disagree": 0}, "mean_difference": -0.965, "mean_absolute_difference_as_percent_of_the_mean_size": 80.1, "mean_absolute_difference_in_changes_between_members_as_percent_of_their_mean_size": 25.9}}}, {"quantity": "the level +1/0 with the passivant, in eV over the valence edge of amorphous InGaZnO₄", "methods_and_checks": ["Plane-wave PAW DFT, with waves that fade out about a cutoff of 510 eV and end at 561, the one k-point (¼, ¼, ¼) and 0.01 eV of Gaussian smearing. The meta-GGA r²SCAN and the screened hybrid HSE06 each relaxed all the atoms, at a fixed lattice. The learned potential PET-MAD proposed the forms. Each defect is in its lowest held charge, and a group such as OH is whole unless a note says otherwise. A layer's band edges are calculated apart, in the same functional on a k-mesh, and lined up by the potential at its inner atoms. They are the bulk material's, and lack a thin layer's confinement, though a monolayer's are those of the lone sheet. A crystal's have r²SCAN's shift from spin–orbit coupling, which nothing else has, and a glass's lie in the tails of its bands. Against 10 measured activation energies of H₂'s reaction with dangling bonds and of the H's loss, with zero-point terms, HSE06 was 0.35 eV off on average (16% of their size). That missed our marks, but beat predicting no change between like cases. The others' mean misses were: HISS 0.36 eV (17%), r²SCAN 0.39 eV (18%). At the Si and Ge of a channel, its barriers counted from H₂ in the gas were on average 0.33 eV too low (21%), and its energies to free an H atom 0.48 eV too high (18%). Some of the measured barriers count from H₂ dissolved in the oxide, which could move that first error by 0.1 eV (6%) either way. Those are all in Si, SiGe, SiC or SiO₂, and no other material's, passivant's or step's energy was checked. r²SCAN's anharmonic X–H stretches were on average 2.6% from 12 measured ones, some of them on free surfaces. That failed our check, as it did no better between like cases than predicting no change. Against 10 measured levels of dangling bonds at Si and SiC under SiO₂, HSE06 was 0.58 eV off on average (28% of the gap). That failed our check, as it did no better between like cases than predicting no change. On Si its +1/0 levels were on average 0.31 eV too low (28%), and its 0/−1 levels 0.13 eV too high (12%). Against 46 measured levels of main-group defects in bulk crystals, placed in the middle of such stacks' channels, HSE06 gave a value for 43, and was 0.13 eV off on average (7% of the gap). That missed our marks, but beat predicting no change between like cases. Against 24 measured levels of transition metals placed likewise, HSE06 was 0.18 eV off on average (13% of the gap). That passed our check. Against 9 measured levels in insulators, which are less surely assigned, HSE06 gave a value for 7, and was 0.54 eV off on average (8% of the insulator's calculated gap), mostly too low. That missed our marks, but beat predicting no change between like cases. Against 36 measured valence offsets at insulators, HSE06 was 0.73 eV off on average (36% of their size), mostly too low. That missed our marks, but beat predicting no change between like cases. HSE06's isotropic hyperfine couplings were a median of 22% from 9 measured ones. That missed our marks, but beat predicting no change between like cases. For amorphous SiO₂ on amorphous InGaZnO₄ (model 2), the HSE06 barrier for holes from amorphous InGaZnO₄ into amorphous SiO₂, as a mean over its interfaces, is 0.48 eV (30%) under one laboratory's measurement."], "members": [{"member": "H", "note": "In HSE06 these two charges are never the lowest together. In HSE06's charge +4 the passivant has left the defect's own atoms, and bonds to O126. In HSE06's charge +3 the passivant has left the defect's own atoms, and bonds to O126. In HSE06's charge +2 the passivant has left the defect's own atoms, and bonds to O126. In HSE06's charge +1 the passivant has left the defect's own atoms, and bonds to O126. This site's other passivants may count from the higher form, so their energies needn't compare with these. Bare: In HSE06's charge +2 and +1 a neighbouring O has moved into the vacant site and left its own, which makes another defect. So a level between such a charge and another joins two different defects. Bare: In HSE06 these atoms have left their sites in the clean stack, by up to 2.0 Å: in charge +1 and 0, O107, O120 and O134; in charge −1, O107; in charge −2 and −3, Zn44, O105 and O107. The energies and levels of such a charge include that rearrangement. Bare: In charge +1 and −2 the atoms ended in different forms in HSE06 and r²SCAN, so part of their difference is one of structure. Bare: In HSE06's charge +1, 0, −2 and −3 the stack has rebonded well beyond the defect, and an atom over 5 Å away has moved by over 1 Å. Its energy and levels include that rearrangement. With the passivant: In HSE06's charge +4, +3 and +2 a neighbouring O has moved into the vacant site and left its own, which makes another defect. So a level between such a charge and another joins two different defects. With the passivant: In HSE06 these atoms have left their sites in the clean stack, by up to 1.9 Å: in charge +4, +3, +2 and +1, O120 and O134; in charge 0, O107; in charge −1, Zn44, O105, O107, O120 and O134; in charge −2, Zn44, O105 and O107. The energies and levels of such a charge include that rearrangement. With the passivant: In charge −1 the atoms ended in different forms in HSE06 and r²SCAN, so part of their difference is one of structure. With the passivant: In HSE06's charge +4, +3, +2, +1 and −1 the stack has rebonded well beyond the defect, and an atom over 5 Å away has moved by over 1 Å. Its energy and levels include that rearrangement. With the passivant: In HSE06's charge +4 the stack's own anions have bonded to each other (O113–O120), which takes two holes. A level that makes such a bond may be the stack's own, and the search reaches it beside only some defects. "}, {"member": "2 H", "note": "In HSE06 these two charges are never the lowest together. In HSE06's charge +4 the passivant has left the defect's own atoms, and bonds to O86, O126 and O131. In HSE06's charge +3 the passivant has left the defect's own atoms, and bonds to O126 and O131. In HSE06's charge +2 the passivant has left the defect's own atoms, and bonds to O86 and O126. This site's other passivants may count from the higher form, so their energies needn't compare with these. Bare: In HSE06's charge +2 a neighbouring O has moved into the vacant site and left its own, which makes another defect. So a level between such a charge and another joins two different defects. Bare: In HSE06 these atoms have left their sites in the clean stack, by up to 1.8 Å: in charge +1, O107 and O134; in charge −1, O107; in charge −2 and −3, Zn44, O105 and O107. The energies and levels of such a charge include that rearrangement. Bare: In charge −2 the atoms ended in different forms in HSE06 and r²SCAN, so part of their difference is one of structure. Bare: In HSE06's charge +1, −2 and −3 the stack has rebonded well beyond the defect, and an atom over 5 Å away has moved by over 1 Å. Its energy and levels include that rearrangement. Bare: In HSE06 the far atoms' potential fits the model of charge +1 poorly, so its correction is less sure. With the passivant: In HSE06 these atoms have left their sites in the clean stack, by up to 1.8 Å: in charge +4 and +3, O120 and O134; in charge +2, O107, O120 and O134; in charge +1, O107; in charge −1, Zn44, O105 and O107. The energies and levels of such a charge include that rearrangement. With the passivant: In charge +2 and 0 the atoms ended in different forms in HSE06 and r²SCAN, so part of their difference is one of structure. With the passivant: In HSE06's charge +4, +3, +2, +1 and −1 the stack has rebonded well beyond the defect, and an atom over 5 Å away has moved by over 1 Å. Its energy and levels include that rearrangement. With the passivant: In HSE06 the far atoms' potential fits the model of charge +4, +3 and +2 poorly, so its correction is less sure."}, {"member": "3 H", "note": "In HSE06 these two charges are never the lowest together. In HSE06's charge +4 the passivant has left the defect's own atoms, and bonds to O86, O89 and O126. In HSE06's charge +3 the passivant has left the defect's own atoms, and bonds to O86, O89 and O126. Bare: In HSE06's charge +2 and +1 a neighbouring O has moved into the vacant site and left its own, which makes another defect. So a level between such a charge and another joins two different defects. Bare: In HSE06 these atoms have left their sites in the clean stack, by up to 1.8 Å: in charge −1, O107; in charge −2, O105 and O107; in charge −3, Zn44, O105 and O107. The energies and levels of such a charge include that rearrangement. Bare: In HSE06's charge −3 the stack has rebonded well beyond the defect, and an atom over 5 Å away has moved by over 1 Å. Its energy and levels include that rearrangement. With the passivant: In HSE06 these atoms have left their sites in the clean stack, by up to 2.2 Å: in charge +4, O86, O107, O120, O127, O131 and O134; in charge +3, O86, O120, O127, O131 and O134; in charge 0, Zn44, Zn55, O105, O107 and O215. The energies and levels of such a charge include that rearrangement. With the passivant: In HSE06's charge +4 and +3 the stack has rebonded well beyond the defect, and an atom over 5 Å away has moved by over 1 Å. Its energy and levels include that rearrangement. With the passivant: In HSE06 the far atoms' potential fits the model of charge +4 and +3 poorly, so its correction is less sure.", "HSE06": 0.5, "HISS": 0.92, "TASK": -0.41, "r²SCAN": -0.28}]}, {"quantity": "the level 0/−1 with the passivant, in eV over the valence edge of amorphous InGaZnO₄", "methods_and_checks": ["Plane-wave PAW DFT, with waves that fade out about a cutoff of 510 eV and end at 561, the one k-point (¼, ¼, ¼) and 0.01 eV of Gaussian smearing. The meta-GGA r²SCAN and the screened hybrid HSE06 each relaxed all the atoms, at a fixed lattice. The learned potential PET-MAD proposed the forms. Each defect is in its lowest held charge, and a group such as OH is whole unless a note says otherwise. A layer's band edges are calculated apart, in the same functional on a k-mesh, and lined up by the potential at its inner atoms. They are the bulk material's, and lack a thin layer's confinement, though a monolayer's are those of the lone sheet. A crystal's have r²SCAN's shift from spin–orbit coupling, which nothing else has, and a glass's lie in the tails of its bands. Against 10 measured activation energies of H₂'s reaction with dangling bonds and of the H's loss, with zero-point terms, HSE06 was 0.35 eV off on average (16% of their size). That missed our marks, but beat predicting no change between like cases. The others' mean misses were: HISS 0.36 eV (17%), r²SCAN 0.39 eV (18%). At the Si and Ge of a channel, its barriers counted from H₂ in the gas were on average 0.33 eV too low (21%), and its energies to free an H atom 0.48 eV too high (18%). Some of the measured barriers count from H₂ dissolved in the oxide, which could move that first error by 0.1 eV (6%) either way. Those are all in Si, SiGe, SiC or SiO₂, and no other material's, passivant's or step's energy was checked. r²SCAN's anharmonic X–H stretches were on average 2.6% from 12 measured ones, some of them on free surfaces. That failed our check, as it did no better between like cases than predicting no change. Against 10 measured levels of dangling bonds at Si and SiC under SiO₂, HSE06 was 0.58 eV off on average (28% of the gap). That failed our check, as it did no better between like cases than predicting no change. On Si its +1/0 levels were on average 0.31 eV too low (28%), and its 0/−1 levels 0.13 eV too high (12%). Against 46 measured levels of main-group defects in bulk crystals, placed in the middle of such stacks' channels, HSE06 gave a value for 43, and was 0.13 eV off on average (7% of the gap). That missed our marks, but beat predicting no change between like cases. Against 24 measured levels of transition metals placed likewise, HSE06 was 0.18 eV off on average (13% of the gap). That passed our check. Against 9 measured levels in insulators, which are less surely assigned, HSE06 gave a value for 7, and was 0.54 eV off on average (8% of the insulator's calculated gap), mostly too low. That missed our marks, but beat predicting no change between like cases. Against 36 measured valence offsets at insulators, HSE06 was 0.73 eV off on average (36% of their size), mostly too low. That missed our marks, but beat predicting no change between like cases. HSE06's isotropic hyperfine couplings were a median of 22% from 9 measured ones. That missed our marks, but beat predicting no change between like cases. For amorphous SiO₂ on amorphous InGaZnO₄ (model 2), the HSE06 barrier for holes from amorphous InGaZnO₄ into amorphous SiO₂, as a mean over its interfaces, is 0.48 eV (30%) under one laboratory's measurement."], "members": [{"member": "H", "note": "In HSE06 these two charges are never the lowest together. In HSE06's charge +4 the passivant has left the defect's own atoms, and bonds to O126. In HSE06's charge +3 the passivant has left the defect's own atoms, and bonds to O126. In HSE06's charge +2 the passivant has left the defect's own atoms, and bonds to O126. In HSE06's charge +1 the passivant has left the defect's own atoms, and bonds to O126. This site's other passivants may count from the higher form, so their energies needn't compare with these. Bare: In HSE06's charge +2 and +1 a neighbouring O has moved into the vacant site and left its own, which makes another defect. So a level between such a charge and another joins two different defects. Bare: In HSE06 these atoms have left their sites in the clean stack, by up to 2.0 Å: in charge +1 and 0, O107, O120 and O134; in charge −1, O107; in charge −2 and −3, Zn44, O105 and O107. The energies and levels of such a charge include that rearrangement. Bare: In charge +1 and −2 the atoms ended in different forms in HSE06 and r²SCAN, so part of their difference is one of structure. Bare: In HSE06's charge +1, 0, −2 and −3 the stack has rebonded well beyond the defect, and an atom over 5 Å away has moved by over 1 Å. Its energy and levels include that rearrangement. With the passivant: In HSE06's charge +4, +3 and +2 a neighbouring O has moved into the vacant site and left its own, which makes another defect. So a level between such a charge and another joins two different defects. With the passivant: In HSE06 these atoms have left their sites in the clean stack, by up to 1.9 Å: in charge +4, +3, +2 and +1, O120 and O134; in charge 0, O107; in charge −1, Zn44, O105, O107, O120 and O134; in charge −2, Zn44, O105 and O107. The energies and levels of such a charge include that rearrangement. With the passivant: In charge −1 the atoms ended in different forms in HSE06 and r²SCAN, so part of their difference is one of structure. With the passivant: In HSE06's charge +4, +3, +2, +1 and −1 the stack has rebonded well beyond the defect, and an atom over 5 Å away has moved by over 1 Å. Its energy and levels include that rearrangement. With the passivant: In HSE06's charge +4 the stack's own anions have bonded to each other (O113–O120), which takes two holes. A level that makes such a bond may be the stack's own, and the search reaches it beside only some defects. ", "r²SCAN": 1.1}, {"member": "2 H", "note": "In HSE06 these two charges are never the lowest together. In HSE06's charge +4 the passivant has left the defect's own atoms, and bonds to O86, O126 and O131. In HSE06's charge +3 the passivant has left the defect's own atoms, and bonds to O126 and O131. In HSE06's charge +2 the passivant has left the defect's own atoms, and bonds to O86 and O126. This site's other passivants may count from the higher form, so their energies needn't compare with these. Bare: In HSE06's charge +2 a neighbouring O has moved into the vacant site and left its own, which makes another defect. So a level between such a charge and another joins two different defects. Bare: In HSE06 these atoms have left their sites in the clean stack, by up to 1.8 Å: in charge +1, O107 and O134; in charge −1, O107; in charge −2 and −3, Zn44, O105 and O107. The energies and levels of such a charge include that rearrangement. Bare: In charge −2 the atoms ended in different forms in HSE06 and r²SCAN, so part of their difference is one of structure. Bare: In HSE06's charge +1, −2 and −3 the stack has rebonded well beyond the defect, and an atom over 5 Å away has moved by over 1 Å. Its energy and levels include that rearrangement. Bare: In HSE06 the far atoms' potential fits the model of charge +1 poorly, so its correction is less sure. With the passivant: In HSE06 these atoms have left their sites in the clean stack, by up to 1.8 Å: in charge +4 and +3, O120 and O134; in charge +2, O107, O120 and O134; in charge +1, O107; in charge −1, Zn44, O105 and O107. The energies and levels of such a charge include that rearrangement. With the passivant: In charge +2 and 0 the atoms ended in different forms in HSE06 and r²SCAN, so part of their difference is one of structure. With the passivant: In HSE06's charge +4, +3, +2, +1 and −1 the stack has rebonded well beyond the defect, and an atom over 5 Å away has moved by over 1 Å. Its energy and levels include that rearrangement. With the passivant: In HSE06 the far atoms' potential fits the model of charge +4, +3 and +2 poorly, so its correction is less sure."}]}]}